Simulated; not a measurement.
{"subject": "2H-MoTe₂ with V on 4.17% of the Mo sites (5.4×10²⁰ cm⁻³)", "series": ["Dopants on 4.17% of the Mo sites of 2H-MoTe₂ (5.4×10²⁰ cm⁻³)", "V on Mo in 2H-MoTe₂"], "host": {"name": "2H-MoTe₂", "space_group": "P6_3/mmc", "conventional_vectors_ang": {"a": [3.542, 0.0, 0.0], "b": [-1.771, 3.068, 0.0], "c": [0.0, 0.0, 14.181]}, "about": "Its lattice was relaxed beforehand in our DFT code, with r²SCAN+rVV10. It's the bulk layered crystal, and not a monolayer. Where the cell has several layers, only one holds a dopant.", "conduction_edge_at": "0.58 of the way from Γ to K", "valence_edge_at": "Γ"}, "cell": {"about": "One neutral dopant in a periodic cell with the undoped lattice, so the dopants form an ordered array, all of them substitutional, with no pairs, clusters or compensating defects. It doesn't show whether so much can be dissolved, or how much of it would be active in a real sample. In particular, one neutral dopant can't form a negative DX centre by taking another's electron.", "formula": "Mo23Te48V", "nearest_dopants_apart_ang": 12.3, "vectors_ang": [[0.0, 12.271, 0.0], [-10.627, 6.135, 0.0], [0.0, 0.0, 14.181]]}, "structure": {"method": "r²SCAN+rVV10 in VASP 6.6.1 (our patched build), on a k-mesh of 3×3×3, through Γ, with our own optimiser. PBEsol first relaxed 6 starts with no symmetry in a cell of 72 atoms: the dopant on its site, with its neighbours moved out or in, with a bond broken in either of two ways, and shaken. r²SCAN+rVV10 then relaxed the lowest few there, each with the symmetry that it nearly had, and the best once more with no symmetry and a bond stretched. A form with less symmetry is taken only if it's lower by about 0.03 eV. In r²SCAN+rVV10, a dopant whose valence differs from the replaced atom's began with a moment, and unless one is given lost it, or was lower without it. A hybrid's own relaxation, which wasn't run, might trap a carrier that this leaves free.", "site": "Mo site, beside 6 Te", "point_group": "-6m2", "keeps_the_site's_symmetry": true, "dopant's_move_ang": 0.0, "bonds_ang": ["Te 2.685", "Te 2.685", "Te 2.685", "Te 2.685", "Te 2.685", "Te 2.685"], "the_replaced_atom's_bonds_ang": ["Te 2.722", "Te 2.722", "Te 2.722", "Te 2.722", "Te 2.722", "Te 2.722"], "atoms_near_the_dopant_ang": ["V 0.000 0.000 0.000", "Te 0.000 2.027 1.760", "Te 0.000 2.027 -1.760", "Te -1.756 -1.014 1.760", "Te -1.756 -1.014 -1.760", "Te 1.756 -1.014 1.760", "Te 1.756 -1.014 -1.760", "Mo -1.789 3.094 0.000", "Mo 3.574 0.002 0.000", "Mo 1.789 3.094 0.000", "Mo -1.785 -3.096 0.000", "Mo -3.574 0.002 0.000", "Mo 1.785 -3.096 0.000"]}, "lattice_strain": {"method": "r²SCAN+rVV10 in VASP 6.6.1 (our patched build): the doped cell's stress, less the undoped cell's and corrected for the plane waves' cutoff and the forces left on its atoms, over the host's stiffness. This is the strain that would free the cell, to first order, averaged over the dopant's orientations. It includes the free carriers' own effect. The bands below are at the undoped lattice, and the gap's further change is the undoped host's under this strain, in r²SCAN+rVV10.", "known_error": "Against measured lattices, for 17 dopants in Si, Ge, diamond, GaAs, GaSb and two oxides, the median error in the strain over the dopants' density was 0.25 Å³, or 9%, with every sign right, which passed our check. In those oxides, Nb's in SrTiO₃ was 1% too large, and Sn's in In₂O₃ 37% too small. It has no layered host. ", "mean_linear_strain_percent": -0.096, "by_axis_percent": {"across c": 0.154, "along c": -0.597}, "linear_strain_over_the_dopants'_density_ang3": -1.77, "gap's_further_change_eV": -0.035}, "bands": {"method": "Each method is a self-consistent run in VASP 6.6.1 (our patched build) on the structure above, with a Gaussian smearing of 0.08 eV and no spin–orbit coupling. Our own script unfolds its orbitals by projecting them on the host's Bloch states. A doped cell's band edge is where most of the weight of the host's edge state has gone, so the dopant's own states may lie in the gap beyond it. Where the dopant splits degenerate states, an edge or valley is the mean of those that fold onto one k-point of the cell. Changes are from the same cell with no dopant, and an edge's own shift is against the mean potential at the cores of the host's atoms beyond the dopant's neighbours. A share on an atom is that of the weight within all the atoms' spheres. Carriers count as free where over half of their orbital (or 35%, if that gives a whole number of them) lies on the host's few states nearest the edge, or nearly all on its nearest dozen, and the edge itself holds some. Two filled orbitals that share one such state evenly count as one. The plane waves reach 330 eV, with the PAW files Mo_sv, Te_GW and V_sv. The undoped host's Fermi surface for that many carriers comes from fine k-meshes of its primitive cell, in the same method, at 0 K, and gives the rigid bands' values. The unfolded band's shift and slope at 2 pairs of k-points then give the values with the dopant, and those with the same carriers in a uniform background in its place. Those points lie away from the array's Bragg planes, on HSE06's surface for the nearest of 0.5, 1, 2 or 3 carriers in the cell. An ordered array also slows an orbital just by mixing in the host's states that it folds nearby, as a random alloy wouldn't. So the slope is divided by that which the same mixture of up to 14 of the nearest would have in the rigid bands. The Fermi level and the edges keep the array's repulsion between those states, except among nearly level ones, whose mean is taken. The optical mass is ne²/ε₀ωp², with ωp unscreened, so a measured plasma edge lies lower by about √ε∞. It has no enhancement by phonons. None of these functionals has the carriers' dynamical screening, which narrows a real doped crystal's gap, and only the hybrid has part of their exchange. The absorption edge is the lowest vertical transition that the carriers don't block, whether or not it's allowed, with no excitons or band tails. The band that holds no carriers is taken to shift as its edge does.", "known_error": "The masses missed our check against measured plasma energies: for 10 pairs of host and dopant, HSE06's median error was 32%, and the meta-GGAs' 19 to 34%. In HSE06, Mo in In₂O₃ got no mass, and counts as a miss. P in Ge was within 1%, Sn in In₂O₃ about 10% too light, C in GaAs 45% too heavy, and Nb in SrTiO₃ 65% too light. Two labs' masses for Al in ZnO themselves differ by a factor of 1.8. The rise of the absorption edge, or of the Fermi level over the valence edge, missed our check: for 10 donors in oxides and GaN, HSE06's was always above the measured one, by a median of 0.24 eV, or 82%, and the meta-GGAs' by 0.23 to 0.29 eV. It had the right order in 39 of the 41 pairs of one lab's samples that differ by over 0.05 eV. The gap's narrowing by carriers missed our check: for Si in β-Ga₂O₃ and Zn in GaAs, HSE06 gave only about 12% of that inferred from measurements, and the meta-GGAs about 5%. In our tests on F in ZnO and Al in Si, a cutoff of 620 eV with finer grids moved the meta-GGAs' change of gap, Fermi level and mass by at most 1%. For Al in 54 atoms of Si, a finer k-mesh moved HSE06's by 3%, 1% and under 1%. The array's shape matters. For 147 dopants in two shapes of cell, scaled to one concentration, r²SCAN's change of gap differed by a median of 0.012 eV (28% of it), and for one in ten by over 0.04 eV, or more than its own size. Between two shapes of cell, for 120 donors and acceptors in r²SCAN, the dopant's effect on the Fermi level differed by a median of 0.006 eV (2% of its depth), and for one in ten by over 0.04 eV (9%). Its effect on the mass differed by under 4% of the mass for nine in ten. ", "r²SCAN, a meta-GGA": {"k_mesh": "5×5×5, through Γ", "spin": "It was started with a moment, and lost it.", "outcome": "Each dopant gives 1 free hole to the host's valence band, or 5.4×10²⁰ cm⁻³.", "undoped_gap_eV": 0.878, "gap_change_eV": -0.03, "conduction_edge": {"shift_eV": 0.026, "weight_kept_percent": 99, "on_the_dopant_percent": 2.3, "split_between": [{"shift_eV": 0.019, "weight_percent": 90}, {"shift_eV": 0.091, "weight_percent": 9}]}, "valence_edge": {"shift_eV": 0.056, "weight_kept_percent": 95, "on_the_dopant_percent": 5.5}, "next_valleys": [{"band": "conduction", "at": "K", "from_the_edge_when_undoped_eV": 0.139, "change_eV": -0.007}, {"band": "valence", "at": "K", "from_the_edge_when_undoped_eV": 0.071, "change_eV": -0.03}], "free_holes": {"with_the_dopant": {"fermi_level_below_the_valence_edge_eV": 0.106, "fermi_level_below_the_conduction_edge_eV": 0.955, "optical_mass_in_electron_masses": 1.43, "unscreened_plasma_energy_eV": 0.722}, "undoped_in_a_uniform_background": {"gap_change_eV": 0.005, "fermi_level_below_the_valence_edge_eV": 0.138, "optical_mass_in_electron_masses": 1.22, "unscreened_plasma_energy_eV": 0.782}, "undoped_with_rigid_bands": {"fermi_level_below_the_valence_edge_eV": 0.139, "optical_mass_in_electron_masses": 1.21, "optical_mass_by_axis": {"across c": 1.04, "along c": 1.85}, "unscreened_plasma_energy_eV": 0.784, "states_at_the_fermi_level_per_eV_cm3": 8e+21}, "rigid_bands'_change_with_spin_orbit_coupling": {"fermi_level's_depth_eV": -0.018, "optical_mass_percent": -1}}, "band_at_the_fermi_surface": {"slope_over_the_undoped_band's": 0.85, "at_each_pair_of_k_points": [0.86, 0.84], "with_only_the_seven_nearest_put_down_to_the_array": 0.79, "with_the_array's_own_slowing": 0.72, "weight_kept_percent": 72, "on_the_dopant_percent": 10.0, "mostly_in_its_shell": "d", "on_the_replaced_atom_when_undoped_percent": 2.9}}, "TASK, a meta-GGA made for band gaps": {"k_mesh": "5×5×5, through Γ", "spin": "It was started with a moment, and lost it.", "outcome": "Each dopant gives 1 free hole to the host's valence band, or 5.4×10²⁰ cm⁻³.", "undoped_gap_eV": 1.085, "gap_change_eV": -0.038, "conduction_edge": {"shift_eV": 0.024, "weight_kept_percent": 99, "on_the_dopant_percent": 2.4}, "valence_edge": {"shift_eV": 0.062, "weight_kept_percent": 94, "on_the_dopant_percent": 6.0}, "next_valleys": [{"band": "conduction", "at": "K", "from_the_edge_when_undoped_eV": 0.027, "change_eV": -0.004}, {"band": "valence", "at": "K", "from_the_edge_when_undoped_eV": 0.038, "change_eV": -0.028}], "free_holes": {"with_the_dopant": {"fermi_level_below_the_valence_edge_eV": 0.093, "fermi_level_below_the_conduction_edge_eV": 1.141, "optical_mass_in_electron_masses": 1.39, "unscreened_plasma_energy_eV": 0.732}, "undoped_in_a_uniform_background": {"gap_change_eV": 0.003, "fermi_level_below_the_valence_edge_eV": 0.131, "absorption_edge's_rise_eV": 0.1, "optical_mass_in_electron_masses": 1.11, "unscreened_plasma_energy_eV": 0.821}, "undoped_with_rigid_bands": {"fermi_level_below_the_valence_edge_eV": 0.131, "absorption_edge's_rise_eV": 0.097, "optical_mass_in_electron_masses": 1.1, "optical_mass_by_axis": {"across c": 0.923}, "unscreened_plasma_energy_eV": 0.822, "states_at_the_fermi_level_per_eV_cm3": 7.9e+21}}, "band_at_the_fermi_surface": {"slope_over_the_undoped_band's": 0.79, "at_each_pair_of_k_points": [0.81, 0.78], "with_only_the_seven_nearest_put_down_to_the_array": 0.73, "with_the_array's_own_slowing": 0.67, "weight_kept_percent": 61, "on_the_dopant_percent": 13.0, "mostly_in_its_shell": "d", "on_the_replaced_atom_when_undoped_percent": 3.0}, "notes": ["The mass with the dopant is rough, and may change much with the cell, since the band keeps only 61% of its weight at the sampled k-points.", "It's given no absorption edge with the dopant, since the conduction band wasn't followed at that transition's k-point."]}, "no_result": {"LAK": "The electrons didn't reach self-consistency in LAK.", "HSE06": "It wasn't run in this cell."}}, "run_times": ["PBEsol relaxation of a doped cell in VASP, 8 runs (72 atoms): 522 to 2,359 s each on 16 vCPUs (AMD EPYC).", "r²SCAN+rVV10 relaxation of a doped cell in VASP, 2 runs (72 atoms): 2,580 to 6,640 s each on 32 vCPUs (AMD EPYC).", "r²SCAN+rVV10 stress of the doped cell in VASP (72 atoms): 12,549 s on 32 vCPUs (Intel Xeon).", "r²SCAN+rVV10 stress of the undoped cell in VASP (72 atoms): 1,830 s on 32 vCPUs (AMD EPYC).", "r²SCAN bands of the doped cell in VASP (72 atoms): 4,262 s on 32 vCPUs (AMD EPYC).", "r²SCAN bands of the undoped cell in VASP (72 atoms): 2,181 s on 32 vCPUs (Intel Xeon).", "r²SCAN bands of the undoped cell with carriers in a uniform background in VASP (72 atoms): 1,141 s on 32 vCPUs (Intel Xeon).", "TASK bands of the doped cell in VASP (72 atoms): 5,349 s on 32 vCPUs (AMD EPYC).", "TASK bands of the undoped cell in VASP (72 atoms): 1,296 s on 32 vCPUs (AMD EPYC).", "TASK bands of the undoped cell with carriers in a uniform background in VASP (72 atoms): 1,469 s on 32 vCPUs (AMD EPYC).", "the doped cell's bands in VASP, with no result, 2 runs: 13,703 to 14,705 s each on 32 vCPUs (AMD EPYC, Intel Xeon)."]}